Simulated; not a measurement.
{"formula": "In2CrZr2Se6", "space_group": "C2/m", "property": "phonon spectrum", "method": {"name": "harmonic phonons by finite displacements in r²SCAN+rVV10", "program": "Our DFT code for the forces and phonopy 4.13 for the interpolation, with our own scripts for the force constants and sums", "known_error": "In our tests of r²SCAN, 11 of 136 crystals with a measured structure had an imaginary mode, and in 7 crystals whose lowest mode was at 20i to 73i cm⁻¹, VASP's lay within 9 cm⁻¹ of it."}, "notes": ["The force constants are from frozen waves at 6 distinct wavevectors, on a superlattice that is at least 13 Å across. The softest waves were calculated again with more k-points.", "The electrons are smeared by 0.15 eV, which weakens any anomaly that comes from the Fermi surface.", "The zone's boundary is listed only where a wave doubles the cell.", "The k-points can move a metal's low modes far: in our tests a denser mesh raised one by half in one metal, and made a large imaginary one real in another.", "The dispersion's lines are in the reciprocal axes of the conventional cell, and run from Γ up to the wave that doubles the primitive cell. A point with * is interpolated, which is least sure for the lowest branches, and can make a real mode imaginary.", "A negative frequency is an imaginary one.", "Wavevectors q are in the reciprocal axes of the conventional cell. After ≡ comes the shortest equivalent one.", "The remaining notes are on the crystal's structure and ground state.", "r²SCAN+rVV10 can choose the wrong magnetic order, or give one to a crystal that really has none."], "caution": "Some of these results are doubtful; see the notes after them.", "values": {"has_imaginary_modes": true, "most_imaginary_frequency_cm-1": -32, "most_imaginary_at": "q = (1, 0, 1/2) ≡ (0, 1, 1/2)", "highest_frequency_cm-1": 257, "optical_frequencies_at_gamma_cm-1": [38, 48, 51, 54, 56, 70, 81, 87, 89, 95, 108, 108, 113, 117, 139, 146, 149, 150, 155, 156, 159, 159, 165, 174, 185, 190, 193, 200, 216, 248], "frequencies_at_zone_boundary_cm-1": {"q = (1, 0, 1/2) ≡ (0, 1, 1/2)": [-32, 38, 41, 48, 52, 52, 66, 67, 72, 83, 84, 92, 94, 95, 97, 113, 117, 135, 138, 144, 152, 152, 156, 157, 162, 176, 180, 184, 190, 203, 213, 217, 234], "q = (1, 0, 0) ≡ (0, 1, 0)": [9, 32, 44, 44, 45, 53, 55, 69, 72, 80, 85, 94, 95, 95, 95, 115, 118, 134, 138, 143, 150, 156, 157, 161, 166, 175, 182, 190, 190, 203, 207, 207, 229], "q = (1/2, 1/2, 1/2)": [18, 39, 43, 46, 48, 50, 59, 64, 72, 83, 84, 87, 88, 96, 103, 108, 115, 136, 146, 149, 150, 156, 161, 162, 165, 173, 184, 187, 193, 199, 207, 208, 232], "q = (0, 0, 1/2)": [32, 33, 39, 43, 44, 52, 56, 57, 66, 80, 85, 90, 100, 108, 111, 114, 116, 136, 138, 150, 151, 154, 156, 158, 160, 162, 171, 184, 188, 198, 207, 218, 257], "q = (1/2, 1/2, 0)": [36, 36, 48, 49, 53, 54, 63, 67, 68, 81, 84, 84, 89, 100, 104, 109, 110, 135, 143, 146, 148, 152, 161, 161, 166, 169, 181, 187, 188, 204, 215, 218, 234]}, "dispersion_cm-1": {"(ζ, 0, 0)": {"ζ = 0": [0, 0, 0, 38, 48, 51, 54, 56, 70, 81, 87, 89, 95, 108, 108, 113, 117, 139, 146, 149, 150, 155, 156, 159, 159, 165, 174, 185, 190, 193, 200, 216, 248], "ζ = 1/2*": [22, 37, 44, 48, 51, 55, 59, 68, 68, 79, 84, 88, 93, 94, 108, 108, 115, 137, 145, 146, 148, 152, 161, 162, 164, 173, 175, 182, 187, 209, 216, 217, 235], "ζ = 3/4*": [-3, 37, 42, 47, 52, 55, 55, 69, 70, 77, 82, 89, 94, 103, 105, 111, 116, 135, 145, 146, 151, 152, 158, 164, 167, 175, 176, 183, 187, 192, 215, 218, 235], "ζ = 1": [9, 32, 44, 44, 45, 53, 55, 69, 72, 80, 85, 94, 95, 95, 95, 115, 118, 134, 138, 143, 150, 156, 157, 161, 166, 175, 182, 190, 190, 203, 207, 207, 229]}, "(0, ζ, 0)": {"ζ = 0": [0, 0, 0, 38, 48, 51, 54, 56, 70, 81, 87, 89, 95, 108, 108, 113, 117, 139, 146, 149, 150, 155, 156, 159, 159, 165, 174, 185, 190, 193, 200, 216, 248], "ζ = 1/2*": [-20, 16, 42, 45, 48, 50, 58, 59, 64, 81, 87, 92, 93, 99, 108, 110, 119, 136, 143, 148, 150, 153, 159, 161, 168, 169, 180, 185, 192, 195, 204, 213, 237], "ζ = 1": [9, 32, 44, 44, 45, 53, 55, 69, 72, 80, 85, 94, 95, 95, 95, 115, 118, 134, 138, 143, 150, 156, 157, 161, 166, 175, 182, 190, 190, 203, 207, 207, 229]}, "(0, 0, ζ)": {"ζ = 0": [0, 0, 0, 38, 48, 51, 54, 56, 70, 81, 87, 89, 95, 108, 108, 113, 117, 139, 146, 149, 150, 155, 156, 159, 159, 165, 174, 185, 190, 193, 200, 216, 248], "ζ = 1/4*": [18, 22, 36, 40, 46, 49, 54, 55, 74, 76, 86, 90, 97, 107, 110, 114, 116, 138, 142, 149, 151, 154, 156, 158, 159, 165, 172, 184, 188, 196, 204, 218, 253], "ζ = 1/2": [32, 33, 39, 43, 44, 52, 56, 57, 66, 80, 85, 90, 100, 108, 111, 114, 116, 136, 138, 150, 151, 154, 156, 158, 160, 162, 171, 184, 188, 198, 207, 218, 257]}}, "density_of_states": {"bin_width_cm-1": 20, "percent_of_modes": [1, 5, 15, 7, 13, 10, 3, 15, 11, 10, 6, 3, 1], "percent_imaginary": 0.6}, "mean_frequency_cm-1": null, "zero_point_energy_meV_per_atom": null, "vibrational_entropy_J_per_K_mol_atoms": null, "isochoric_heat_capacity_J_per_K_mol_atoms": null}, "structure": {"cell": {"a": 6.58, "b": 11.399, "c": 7.898, "beta": 106.07}, "sites": [["In", "4g", 0, 0.1672, 0], ["Cr", "2c", 0, 0, 0.5], ["Zr", "4h", 0, 0.3285, 0.5], ["Se", "4i", 0.2574, 0, 0.305], ["Se", "8j", 0.2413, 0.1648, 0.709]], "relaxed_in": "r²SCAN+rVV10", "starting_structure": "a calculated one from the Alexandria database"}, "ground_state": {"method": "r²SCAN+rVV10", "program": "our DFT code", "energy_above_hull_meV_per_atom": 59, "magnetic_order": "antiferromagnetic", "kind_of_order_is_decided_in_this_method": false}, "notes_on_the_results": {"notes": ["There are imaginary modes at 1 of the 6 wavevectors that were calculated. The lowest calculated mode is 32i cm⁻¹ at q = (1, 0, 1/2) ≡ (0, 1, 1/2). It has 61% of its kinetic energy on Se and 34% on Zr. So in r²SCAN the crystal would distort at 0 K, but that functional can invent such a mode in a magnetic metal. In our test it gave a stable ferromagnet (hcp Co) a mode of about 250i cm⁻¹ in two codes, where PBEsol has a real one at 266 cm⁻¹.", "The sums over the modes don't count as values, since they need every mode to be real. With every imaginary mode, which is 0.6% of all, taken as a real one of the same size, the sums over the zone give a mean frequency of 122 cm⁻¹, a zero-point energy of 22.6 meV per atom, and at 298 K an entropy of 42.6 and a heat capacity of 24.1 J/(K·mol of atoms). The lowest gap in the spectrum runs from 119 to 131 cm⁻¹.", "It's calculated as a metal, without LO–TO splitting, so if the real crystal has a gap, the top of each band of modes may be too low.", "The forces are those of its calculated antiferromagnetic order at 0 K.", "The remaining notes are on the crystal's structure and ground state.", "The magnetic order is undecided, since the lowest states are too close to rank with confidence.", "Calculated moments can open a gap as narrow as this crystal's in one that is really a metal, as r²SCAN's do in TaSe₂, though a real gap may also be wider."]}, "run_times": {"this_property": ["Our DFT code, r²SCAN+rVV10 single point, 130 runs (spin-polarised): from 42 s (22 atoms, 120 k-points) to 12 min (44 atoms, 126 k-points) on 16 vCPUs, summing to 8.7 h.", "phonopy, phonon spectrum and thermal properties from given force constants (11 atoms): 2 s on 4 vCPUs (AMD EPYC).", "phonopy, phonon density of states from given force constants (11 atoms): 2 s on 4 vCPUs (AMD EPYC).", "phonopy, phonon dispersion from given force constants (11 atoms): 2 s on 4 vCPUs (AMD EPYC).", "Together these used 140 vCPU-hours."]}}